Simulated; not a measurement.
{"formula": "La5Sn3O", "space_group": "P6_3/mcm", "property": "Mössbauer parameters", "of": {"nucleus": "119Sn"}, "method": {"name": "r²SCAN", "program": "dft", "known_error": "In our tests its isomer shifts missed 27 measured ones by 0.12 mm/s on average, and its splittings were typically a quarter off, and too large for tin(II)."}, "notes": ["The parameters are for atoms at rest. Velocities are for the γ ray of 23.87 keV. The splitting has the sign of eQVzz, for the excited level's tabulated quadrupole moment Q of −132 mb (Stone, IAEA, INDC(NDS)-0833, 2021).", "The isomer shift is against CaSnO₃ or SnO₂, from the density at the nucleus by a straight line that is fitted to the measured shifts of 27 sites. How well it ranks similar crystals hasn't been tested.", "Spin–orbit coupling is left out, which can move the gradients at and beside Sn. In our tests it moved some heavy elements' by next to nothing, and Bi's in Bi₂Se₃ by over half."], "caution": "The crystal's structure or ground state is in some doubt; see the notes after the results.", "structure": {"cell": {"a": 9.457, "c": 6.806}, "sites": [["La", "4d", "1/3", "2/3", 0], ["La", "6g", 0.2219, 0, 0.25], ["Sn", "6g", 0.6017, 0, 0.25], ["O", "2b", 0, 0, 0]], "relaxed_in": "r²SCAN", "starting_structure": "a guess, made by putting other elements into a known structure and scaling its cell"}, "values": {"sites": {"Sn": {"isomer_shift_mm_per_s": 1.92, "quadrupole_splitting_mm_per_s": -0.91, "Vzz_1e21_V_per_m2": 10.7, "asymmetry": 0.4, "Vzz_axis": "along c"}}}, "ground_state": {"method": "r²SCAN", "program": "dft", "energy_above_hull_meV_per_atom": 42, "magnetic_order": "none"}, "notes_on_the_results": {"notes": ["By Löwdin's projections, Sn's valence shell holds 1.39 s and 3.14 p electrons, of which the p orbital along the axis of Vzz holds 1.00 electrons, and the two across it 1.07 each on average. These counts move charge from anions to cations, so they compare only between sites with like neighbours, and to about 0.03 electron. In our tests an imbalance of under 0.2 electron followed the gradient poorly. In a few test crystals an s electron was worth about +3.6 mm/s of shift, and a p electron −0.4.", "The remaining notes are on the crystal's structure and ground state.", "The crystal lies 42 meV per atom above another structure of this formula, one built by analogy with a form of Ce₅Pb₃O, in space group I4/mcm."]}, "run_times": {"this_property": ["r²SCAN single point with electric field gradients, 2 runs (18 atoms): 17 s (216 k-points) and 22 s (490 k-points) on 16 vCPUs (AMD EPYC).", "r²SCAN single point (18 atoms, 216 k-points): 24 s on 16 vCPUs (AMD EPYC).", "Together these used 17 vCPU-minutes."]}}